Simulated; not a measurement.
{"reaction": "Cu(hfac)2(thf) → Cu(hfac)2 + THF", "what": "Loss of thf from bis(hexafluoroacetylacetonato)(tetrahydrofuran)copper as a neutral molecule, in the gas", "ligands": {"hfac": "hexafluoroacetylacetonato", "thf": "tetrahydrofuran"}, "about": "Each species is calculated as one uncharged molecule in vacuum, in its lowest form found, whatever its form in a real solid, liquid or vapour. Molecules are chosen to fill series, and some have never been made.", "series": ["Loss of L from Cu(hfac)2L as a neutral molecule, in the gas"], "method": {"program": "The DFT code, in Gaussian basis sets, with all electrons and scalar relativity (X2C).", "structures": "Shapes, conformers and spins were searched with the learned potential OrbMol-v2. The lowest few of each spin were then relaxed in PBE0-D3(BJ), which also gave the harmonic vibrations. That used x2c-TZVPPall on C and H, and the energies' basis on other atoms.", "energies": "Single points on those structures, each with a search for lower electronic states, in x2c-TZVPPall (quadruple zeta from K on) with added diffuse functions, and with no counterpoise correction. Open shells are unrestricted, and so is a singlet where that lowers it. Each species has the spin that is lowest in ωB97M-V, which is the main method. ωB97M(2) is a double hybrid. Its second-order term can fail badly for a partly filled d shell, above all in the first row.", "thermal_terms": "An ideal gas at 1 bar, of rigid rotors with PBE0-D3(BJ)'s unscaled harmonic vibrations. The entropy of modes under about 100 cm⁻¹ is damped by Grimme's formula. Only one conformer counts, so entropies and free energies of floppy molecules are rough. All the methods share these terms, and the spin–orbit shift.", "charges_and_bond_orders": "Intrinsic charges and spin populations come from the DFT code's own form of intrinsic atomic orbitals, and bond orders are Wiberg–Mayer indices in similar orbitals.", "spin_orbit_coupling": "Only degenerate radicals' first-order lowering is counted, from their PBE0 orbitals, or for a free atom from the DFT code's built-in PBE atom."}, "check_against_measurements": "On 25 measured binding enthalpies of neutral ligands (mostly CO on transition metals, and amines and ethers on group 13), ωB97M-V is off by a mean of 13 kJ/mol (12%), and misses the marks that were set beforehand. Its changes between like molecules are 52% off, and 23 of the 27 clear ones have the right sign. The other methods' mean errors are PBE0-D3(BJ) 14% (a miss), r²SCAN-D4 17% (a miss), ωB97M(2) 27% (a miss), CCSD(T) 9.9% on 18. CCSD(T)'s leaves out 2 cases with a free Cu atom or opposed spins, withheld by a rule made after this check showed that such values can be far off.", "check_of_the_search": "Of 139 random reactions that were searched again, with 2.5 times the effort and other random starts, 0 of 263 species and 2 of 32 saddles came out over 4 kJ/mol lower. The largest fall in a barrier was 41 kJ/mol (13%). The reaction enthalpies moved by a mean of 0.1 kJ/mol (0.04%). That leaves out 1 whose repeat hadn't ended.", "products_less_reactants": {"enthalpy_at_298_K_kJ_per_mol": {"ωB97M-V": 65.5, "PBE0-D3(BJ)": 56.3, "r²SCAN-D4": 58.8, "ωB97M(2)": 64.3}, "agreement": "The 4 values agree on its sign. They span 9 kJ/mol, or 14% of ωB97M-V's.", "its_parts_kJ_per_mol": {"ωB97M-V electronic energy": 72.0, "spin–orbit shift": 0.0, "PBE0-D3(BJ) zero-point energy": -4.3, "heating to 298 K": -2.2}, "PBE0-D3(BJ)_entropy_at_298_K_J_per_mol_K": 167, "ωB97M-V_Gibbs_energy_at_1_bar_kJ_per_mol": {"298 K": 16, "500 K": -21, "700 K": -58}, "D3(BJ)_dispersion's_part_of_PBE0's_value_kJ_per_mol": 28.6}, "the_broken_bond_in_PBE0-D3(BJ)": {"ligand": "thf", "distances_Å": {"Cu–O": 2.302}, "bond_order": 0.08, "relaxed_force_constant_N_per_m": 33, "ligand's_intrinsic_charge_e": 0.02, "ligand's_Bader_charge_e": 0.04, "electronic_energy_to_part_the_unrelaxed_fragments_kJ_per_mol": 69, "their_relaxation_afterwards_kJ_per_mol": {"the rest": -5, "the ligand": -1}}, "ceilings_on_the_rate": {"method": "A rough ceiling, as no path was searched: the equilibrium constant, times the rate at which the two products would rejoin if every collision of hard spheres 5 Å across did so, and at most kT/h. A barrier to rejoining, a change of spin or the need to line up makes the real rate lower, perhaps by powers of ten. It's the forward rate alone, in the high-pressure limit, so a small molecule at a reactor's pressure can be far slower, and a surface far faster. The rates aren't checked against measurements, and an error of 10 kJ/mol changes one 8-fold at 300 °C. The methods share their entropies, whose error can be tenfold too, and isn't in the spread.", "200 °C": {"log10_of_the_rate_per_s": {"ωB97M-V": 11.5, "PBE0-D3(BJ)": 12.5, "r²SCAN-D4": 12.2, "ωB97M(2)": 11.6}, "spread_across_methods_in_powers_of_ten": 1.0, "in_ωB97M-V": {"set_by": "the products' parting", "ΔH_kJ_per_mol": 63, "log10_of_the_prefactor_of_exp(−ΔH/RT)_per_s": 18.4}}, "300 °C": {"log10_of_the_rate_per_s": {"ωB97M-V": 12.8, "PBE0-D3(BJ)": 13.1, "r²SCAN-D4": 13.1, "ωB97M(2)": 12.9}, "spread_across_methods_in_powers_of_ten": 0.3, "at the cap that kT/h sets": ["PBE0-D3(BJ)", "r²SCAN-D4"], "in_ωB97M-V": {"set_by": "the products' parting", "ΔH_kJ_per_mol": 61, "log10_of_the_prefactor_of_exp(−ΔH/RT)_per_s": 18.4}}, "400 °C": "In every method it's at the cap that kT/h sets, 10^13.1 per s, so the energies don't limit it."}, "species": [{"species": "Cu(hfac)2(thf)", "name": "bis(hexafluoroacetylacetonato)(tetrahydrofuran)copper", "formula": "C14H10CuF12O5", "spin": "doublet", "⟨S²⟩_in_ωB97M-V": 0.752, "starts_relaxed": {"by the learned potential": 48, "by DFT, until clearly higher": 2}, "in_PBE0-D3(BJ)": {"bonds_to_the_centre": [{"ligand": "hfac", "count": 2, "binds": "by 2 of its 2 possible donor atoms", "distances_Å": {"Cu–O": [1.935, 1.935]}, "sum_of_those_bonds'_orders": 0.53, "ligand's_intrinsic_charge_e": -0.68}, {"ligand": "thf", "count": 1, "distances_Å": {"Cu–O": 2.302}, "bond_order": 0.08, "relaxed_force_constant_N_per_m": 33, "ligand's_intrinsic_charge_e": 0.02}], "angles_degrees": {"O–Cu–O": [87, 88, 90, 92, 93, 95, 174]}, "centre's_charge_e": {"intrinsic": 1.32, "Bader": 1.31}, "centre's_intrinsic_spin_population": 0.72, "dipole_moment_D": 3.11, "highest_filled_level_eV": -7.79, "orbital_gap_eV": 4.8, "zero_point_energy_kJ_per_mol": 667.8, "entropy_at_298_K_J_per_mol_K": 844, "strongest_harmonic_infrared_bands_[cm⁻¹,km/mol]": [[1203, 1031], [1239, 1021], [1280, 916], [1596, 408], [1704, 841]], "atoms_Å": "Cu 0.000 0.000 0.000; F -5.080 0.011 1.280; C -4.161 0.522 0.460; F -4.195 1.845 0.576; F -4.505 0.202 -0.789; C -2.747 -0.006 0.758; O -1.874 0.484 0.010; C -2.581 -0.941 1.773; C -1.318 -1.438 2.077; C -1.181 -2.468 3.212; F -2.345 -2.734 3.805; F -0.702 -3.613 2.721; F -0.336 -2.026 4.138; O -0.229 -1.165 1.528; H -3.435 -1.271 2.340; F 5.045 -0.088 -1.327; C 4.146 -0.520 -0.442; F 4.113 -1.852 -0.509; F 4.565 -0.174 0.773; C 2.741 0.049 -0.702; O 1.892 -0.347 0.126; C 2.556 0.911 -1.777; C 1.312 1.481 -2.023; C 1.166 2.463 -3.197; F 0.268 1.998 -4.067; F 0.744 3.646 -2.757; F 2.312 2.652 -3.853; O 0.243 1.304 -1.398; H 3.391 1.163 -2.407; C -1.373 -3.634 -1.052; C -2.283 -2.719 -1.894; C -1.326 -1.676 -2.463; O -0.212 -1.664 -1.576; C 0.016 -3.024 -1.221; H -1.396 -4.671 -1.387; H -1.674 -3.624 -0.005; H -2.801 -3.258 -2.686; H -3.042 -2.247 -1.270; H -0.978 -1.958 -3.464; H -1.732 -0.666 -2.502; H 0.570 -3.513 -2.031; H 0.625 -3.036 -0.319"}}, {"species": "Cu(hfac)2", "name": "bis(hexafluoroacetylacetonato)copper", "formula": "C10H2CuF12O4", "spin": "doublet", "⟨S²⟩_in_ωB97M-V": 0.752, "starts_relaxed": {"by the learned potential": 32, "by DFT, until clearly higher": 3}, "in_PBE0-D3(BJ)": {"bonds_to_the_centre": [{"ligand": "hfac", "count": 2, "binds": "by 2 of its 2 possible donor atoms", "distances_Å": {"Cu–O": [1.911, 1.911]}, "sum_of_those_bonds'_orders": 0.57, "ligand's_intrinsic_charge_e": -0.65}], "angles_degrees": {"O–Cu–O": [88, 92, 180]}, "centre's_charge_e": {"intrinsic": 1.3, "Bader": 1.28}, "centre's_intrinsic_spin_population": 0.69, "dipole_moment_D": 0.0, "highest_filled_level_eV": -8.12, "orbital_gap_eV": 4.75, "zero_point_energy_kJ_per_mol": 356.3, "entropy_at_298_K_J_per_mol_K": 715, "strongest_harmonic_infrared_bands_[cm⁻¹,km/mol]": [[1210, 984], [1241, 1064], [1278, 992], [1544, 457], [1695, 914]], "atoms_Å": "Cu 0.000 0.000 0.000; F -4.083 0.691 1.952; C -4.118 0.530 0.632; F -5.036 1.362 0.139; F -4.506 -0.715 0.370; C -2.723 0.782 0.035; O -1.848 0.007 0.487; C -2.563 1.794 -0.903; C -1.314 2.043 -1.458; C -1.168 3.169 -2.495; F -0.293 4.074 -2.063; F -0.723 2.670 -3.646; F -2.323 3.790 -2.732; O -0.235 1.451 -1.221; H -3.410 2.387 -1.202; F 0.293 -4.092 2.025; C 1.162 -3.189 2.472; F 2.317 -3.809 2.710; F 0.708 -2.704 3.625; C 1.311 -2.052 1.448; O 0.232 -1.460 1.210; C 2.563 -1.794 0.903; C 2.726 -0.773 -0.025; C 4.124 -0.511 -0.609; F 5.040 -1.346 -0.119; F 4.507 0.732 -0.328; F 4.098 -0.655 -1.931; O 1.851 0.003 -0.475; H 3.410 -2.388 1.201"}}, {"species": "THF", "name": "tetrahydrofuran", "formula": "C4H8O", "smiles": "C1CCOC1", "spin": "singlet"}], "run_times": ["search over shapes, conformers and spins, with the learned potential OrbMol-v2, 3 runs (13 to 42 atoms): 16 to 607 s each on 4 vCPUs (AMD EPYC).", "PBE0-D3(BJ) relaxations and vibrations, in the DFT code (42 atoms): 1,119 s on 32 vCPUs (AMD EPYC).", "single points in four functionals, with PBE0's charges and bond orders, in the DFT code (42 atoms): 629 s on 32 vCPUs (AMD EPYC).", "PBE0-D3(BJ) relaxations and vibrations, in the DFT code (29 atoms): 4,206 s on 16 vCPUs (AMD EPYC).", "single points in four functionals, with PBE0's charges and bond orders, in the DFT code (29 atoms): 487 s on 16 vCPUs (AMD EPYC).", "PBE0-D3(BJ) relaxations and vibrations, in the DFT code (13 atoms): 22 s on 4 vCPUs (AMD EPYC).", "single points in four functionals, with PBE0's charges and bond orders, in the DFT code (13 atoms): 46 s on 4 vCPUs (AMD EPYC).", "PBE0-D3(BJ) single points of the two unrelaxed fragments, in the DFT code (29 atoms): 47 s on 16 vCPUs (AMD EPYC)."]}